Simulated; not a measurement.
{"material": "amorphous Hf₀.₉La₀.₁O₁.₉₅ on GaN", "family": "amorphous insulators on GaN and silicon carbide", "design": {"channel": "GaN", "host": "Hf", "guest": "La", "share": 0.1, "nitrogen": 0}, "what": "one periodic stack of amorphous Hf₀.₉La₀.₁O₁.₉₅ and GaN(0001), with two interfaces", "formula": "Ga120Hf32La4H18N120O79", "method": "Quenched from the melt with the learned potential PET-MAD, and partly relaxed in r²SCAN with the channel's inner planes held. The barriers use this stack's line-up, HSE06 edges for the channel, and dielectric-dependent PBE0 edges for the vibrating glass. The channel is two mirrored halves, whose backs are capped with hydrogen and face each other across a gap.", "check_against_measurements": {"summary": "Barriers for holes were compared with 18 photoemission values from three groups, mostly of simple oxides on GaN. A change of insulator within one group's values was 0.63 eV off, against 1.03 eV for predicting no change, but among the metal oxides alone it was hardly better than predicting no change. Barriers for electrons failed the same check (1.6 eV off, no better than no change), and oxynitrides, the interface's own dipole and the other properties are unchecked.", "properties": {"barrier for holes": {"bar": "missed, with an error in a change of 0.63 eV, where 0.5 was allowed and predicting no change gives 1.03", "least_change_taken_as_resolved": "0.65 eV"}}, "failed": {"barrier for electrons": "an error in a change of 1.63 eV, against a bar of 0.50 and 1.60 for predicting no change"}}, "known_limit": "Against 12 measured cases on GaN and SiC, ten of this method's conduction edges were within about 0.8 eV, as often high as low. MgO's was about 3 eV too low, and that of an oxide of Al and Ti 1.5 eV too high. So a change in the barrier for electrons between insulators was no better than predicting none.", "caveats": ["By our own rule, a cell is partly crystallised if its cations' strongest Bragg peak is over half a perfect crystal's. Glassy ones have 0.15 to 0.4 of it, and some lie between.", "The hybrid's gaps of these glasses can miss those of real films by about 2 eV either way. Silica's is 9.9 eV against a measured 8.9 (Afanas'ev and Stesmans, 2000), and MgO's barriers on GaN are 2.3 eV for holes and 0.1 for electrons, against a measured 1.2 and 2.8 (Supardan and colleagues, 2019)."], "against_photoemission": "This very pair wasn't compared. In the check's HfO₂ on GaN, the barrier for holes is 0.31 eV above the median of 2 series of measurements (whose values span 1.3 eV). This design may miss by another amount.", "quench_ps": 13.8, "partly_crystallised": false, "strongest_bragg_peak_of_the_cations": 0.263, "barriers_ev": {"electrons": 1.717, "holes": 1.206}, "r2scan_gap_at_one_k_point_ev": 2.374, "largest_force_left_ev_angstrom": 0.093, "structure_from_learned_potential": {"lattice_angstrom": [[9.567, 5.524, 0.0], [-9.567, 5.524, 0.0], [0.0, 0.0, 44.99]], "sites_fractional": [["Ga", 0.9996, 0.5035, 0.6253], ["Ga", 0.1675, 0.8363, 0.6236], ["Ga", 0.0064, 0.0032, 0.6218], ["Ga", 0.1612, 0.3333, 0.6218], ["Ga", 0.329, 0.665, 0.6216], ["Ga", 0.3343, 0.1757, 0.6225], ["Ga", 0.4978, 0.5056, 0.6232], ["Ga", 0.668, 0.8365, 0.6235], ["Ga", 0.4995, 0.0056, 0.6242], ["Ga", 0.665, 0.3388, 0.6242], ["Ga", 0.8396, 0.6717, 0.6265], ["Ga", 0.8299, 0.1755, 0.6234], ["N", 0.1629, 0.6684, 0.6095], ["N", 0.3324, 0.0049, 0.61], ["N", 0.1671, 0.17, 0.6075], ["N", 0.3305, 0.5002, 0.6081], ["N", 0.5004, 0.8363, 0.6094], ["N", 0.5014, 0.3402, 0.6093], ["N", 0.6712, 0.6705, 0.6108], ["N", 0.8358, 0.0068, 0.6111], ["N", 0.6632, 0.1713, 0.6092], ["N", 0.8343, 0.5044, 0.6104], ["N", 0.0005, 0.8338, 0.609], ["N", 0.9967, 0.3388, 0.6091], ["Ga", 0.1654, 0.6664, 0.566], ["Ga", 0.3332, 0.0005, 0.5662], ["Ga", 0.167, 0.1671, 0.565], ["Ga", 0.3332, 0.4998, 0.5653], ["Ga", 0.5003, 0.834, 0.566], ["Ga", 0.5006, 0.3343, 0.5659], ["Ga", 0.668, 0.667, 0.5666], ["Ga", 0.8337, 0.0012, 0.5664], ["Ga", 0.6659, 0.1673, 0.566], ["Ga", 0.8338, 0.5009, 0.5667], ["Ga", 0.9996, 0.8324, 0.5659], ["Ga", 0.9995, 0.3346, 0.5658], ["N", 0.0, 0.5, 0.5517], ["N", 0.1667, 0.8333, 0.5517], ["N", 0.0, 0.0, 0.5517], ["N", 0.1667, 0.3333, 0.5517], ["N", 0.3333, 0.6667, 0.5517], ["N", 0.3333, 0.1667, 0.5517], ["N", 0.5, 0.5, 0.5517], ["N", 0.6667, 0.8333, 0.5517], ["N", 0.5, 0.0, 0.5517], ["N", 0.6667, 0.3333, 0.5517], ["N", 0.8333, 0.6667, 0.5517], ["N", 0.8333, 0.1667, 0.5517], ["Ga", 0.0, 0.5, 0.5082], ["Ga", 0.1667, 0.8333, 0.5082], ["Ga", 0.0, 0.0, 0.5082], ["Ga", 0.1667, 0.3333, 0.5082], ["Ga", 0.3333, 0.6667, 0.5082], ["Ga", 0.3333, 0.1667, 0.5082], ["Ga", 0.5, 0.5, 0.5082], ["Ga", 0.6667, 0.8333, 0.5082], ["Ga", 0.5, 0.0, 0.5082], ["Ga", 0.6667, 0.3333, 0.5082], ["Ga", 0.8333, 0.6667, 0.5082], ["Ga", 0.8333, 0.1667, 0.5082], ["N", 0.1667, 0.6667, 0.494], ["N", 0.3333, 1.0, 0.494], ["N", 0.1667, 0.1667, 0.494], ["N", 0.3333, 0.5, 0.494], ["N", 0.5, 0.8333, 0.494], ["N", 0.5, 0.3333, 0.494], ["N", 0.6667, 0.6667, 0.494], ["N", 0.8333, 1.0, 0.494], ["N", 0.6667, 0.1667, 0.494], ["N", 0.8333, 0.5, 0.494], ["N", 0.0, 0.8333, 0.494], ["N", 1.0, 0.3333, 0.494], ["Ga", 0.1667, 0.6667, 0.4505], ["Ga", 0.3333, 1.0, 0.4505], ["Ga", 0.1667, 0.1667, 0.4505], ["Ga", 0.3333, 0.5, 0.4505], ["Ga", 0.5, 0.8333, 0.4505], ["Ga", 0.5, 0.3333, 0.4505], ["Ga", 0.6667, 0.6667, 0.4505], ["Ga", 0.8333, 1.0, 0.4505], ["Ga", 0.6667, 0.1667, 0.4505], ["Ga", 0.8333, 0.5, 0.4505], ["Ga", 0.0, 0.8333, 0.4505], ["Ga", 1.0, 0.3333, 0.4505], ["N", 0.0, 0.5, 0.4362], ["N", 0.1667, 0.8333, 0.4362], ["N", 0.0, 0.0, 0.4362], ["N", 0.1667, 0.3333, 0.4362], ["N", 0.3333, 0.6667, 0.4362], ["N", 0.3333, 0.1667, 0.4362], ["N", 0.5, 0.5, 0.4362], ["N", 0.6667, 0.8333, 0.4362], ["N", 0.5, 0.0, 0.4362], ["N", 0.6667, 0.3333, 0.4362], ["N", 0.8333, 0.6667, 0.4362], ["N", 0.8333, 0.1667, 0.4362], ["Ga", 0.0, 0.5, 0.3927], ["Ga", 0.1667, 0.8333, 0.3927], ["Ga", 0.0, 0.0, 0.3927], ["Ga", 0.1667, 0.3333, 0.3927], ["Ga", 0.3333, 0.6667, 0.3927], ["Ga", 0.3333, 0.1667, 0.3927], ["Ga", 0.5, 0.5, 0.3927], ["Ga", 0.6667, 0.8333, 0.3927], ["Ga", 0.5, 0.0, 0.3927], ["Ga", 0.6667, 0.3333, 0.3927], ["Ga", 0.8333, 0.6667, 0.3927], ["Ga", 0.8333, 0.1667, 0.3927], ["N", 0.1667, 0.6667, 0.3785], ["N", 0.3333, 1.0, 0.3785], ["N", 0.1667, 0.1667, 0.3785], ["N", 0.3333, 0.5, 0.3785], ["N", 0.5, 0.8333, 0.3785], ["N", 0.5, 0.3333, 0.3785], ["N", 0.6667, 0.6667, 0.3785], ["N", 0.8333, 1.0, 0.3785], ["N", 0.6667, 0.1667, 0.3785], ["N", 0.8333, 0.5, 0.3785], ["N", 0.0, 0.8333, 0.3785], ["N", 1.0, 0.3333, 0.3785], ["H", 0.3333, 1.0, 0.3558], ["H", 0.1667, 0.1667, 0.3558], ["H", 0.3333, 0.5, 0.3558], ["H", 0.5, 0.8333, 0.3558], ["H", 0.6667, 0.6667, 0.3558], ["H", 0.6667, 0.1667, 0.3558], ["H", 0.8333, 0.5, 0.3558], ["H", 0.0, 0.8333, 0.3558], ["H", 1.0, 0.3333, 0.3558], ["Ga", 0.9979, 0.4963, 0.0017], ["Ga", 0.1686, 0.8324, 0.0008], ["Ga", 0.0033, 0.9953, 0.0018], ["Ga", 0.1678, 0.3308, 0.0014], ["Ga", 0.3375, 0.662, 0.9999], ["Ga", 0.3331, 0.1685, 0.0019], ["Ga", 0.5021, 0.4962, 0.9996], ["Ga", 0.6694, 0.832, 0.998], ["Ga", 0.5034, 0.9982, 0.9985], ["Ga", 0.6684, 0.3289, 0.0016], ["Ga", 0.8327, 0.661, 0.9982], ["Ga", 0.836, 0.1579, 0.0005], ["N", 0.1693, 0.6644, 0.0133], ["N", 0.3363, 0.9993, 0.0137], ["N", 0.1643, 0.1647, 0.0159], ["N", 0.3351, 0.4972, 0.0149], ["N", 0.5018, 0.8307, 0.0132], ["N", 0.5026, 0.3312, 0.0148], ["N", 0.6683, 0.6657, 0.0129], ["N", 0.8344, 0.9928, 0.0148], ["N", 0.6702, 0.1613, 0.0143], ["N", 0.8335, 0.4974, 0.0151], ["N", 0.9999, 0.8258, 0.0144], ["N", 0.9989, 0.3298, 0.0145], ["Ga", 0.1675, 0.6666, 0.0575], ["Ga", 0.3343, 1.0, 0.0575], ["Ga", 0.1661, 0.1666, 0.0586], ["Ga", 0.3339, 0.4999, 0.0579], ["Ga", 0.5008, 0.8333, 0.057], ["Ga", 0.5005, 0.3337, 0.058], ["Ga", 0.6672, 0.667, 0.0568], ["Ga", 0.833, 0.9986, 0.0579], ["Ga", 0.6671, 0.1657, 0.0576], ["Ga", 0.8333, 0.5002, 0.058], ["Ga", 0.9994, 0.8315, 0.0577], ["Ga", 0.9996, 0.3326, 0.0579], ["N", 0.0, 0.5, 0.072], ["N", 0.1667, 0.8333, 0.072], ["N", 0.0, 0.0, 0.072], ["N", 0.1667, 0.3333, 0.072], ["N", 0.3333, 0.6667, 0.072], ["N", 0.3333, 0.1667, 0.072], ["N", 0.5, 0.5, 0.072], ["N", 0.6667, 0.8333, 0.072], ["N", 0.5, 0.0, 0.072], ["N", 0.6667, 0.3333, 0.072], ["N", 0.8333, 0.6667, 0.072], ["N", 0.8333, 0.1667, 0.072], ["Ga", 0.0, 0.5, 0.1155], ["Ga", 0.1667, 0.8333, 0.1155], ["Ga", 0.0, 0.0, 0.1155], ["Ga", 0.1667, 0.3333, 0.1155], ["Ga", 0.3333, 0.6667, 0.1155], ["Ga", 0.3333, 0.1667, 0.1155], ["Ga", 0.5, 0.5, 0.1155], ["Ga", 0.6667, 0.8333, 0.1155], ["Ga", 0.5, 0.0, 0.1155], ["Ga", 0.6667, 0.3333, 0.1155], ["Ga", 0.8333, 0.6667, 0.1155], ["Ga", 0.8333, 0.1667, 0.1155], ["N", 0.1667, 0.6667, 0.1297], ["N", 0.3333, 1.0, 0.1297], ["N", 0.1667, 0.1667, 0.1297], ["N", 0.3333, 0.5, 0.1297], ["N", 0.5, 0.8333, 0.1297], ["N", 0.5, 0.3333, 0.1297], ["N", 0.6667, 0.6667, 0.1297], ["N", 0.8333, 1.0, 0.1297], ["N", 0.6667, 0.1667, 0.1297], ["N", 0.8333, 0.5, 0.1297], ["N", 0.0, 0.8333, 0.1297], ["N", 1.0, 0.3333, 0.1297], ["Ga", 0.1667, 0.6667, 0.1732], ["Ga", 0.3333, 1.0, 0.1732], ["Ga", 0.1667, 0.1667, 0.1732], ["Ga", 0.3333, 0.5, 0.1732], ["Ga", 0.5, 0.8333, 0.1732], ["Ga", 0.5, 0.3333, 0.1732], ["Ga", 0.6667, 0.6667, 0.1732], ["Ga", 0.8333, 1.0, 0.1732], ["Ga", 0.6667, 0.1667, 0.1732], ["Ga", 0.8333, 0.5, 0.1732], ["Ga", 0.0, 0.8333, 0.1732], ["Ga", 1.0, 0.3333, 0.1732], ["N", 0.0, 0.5, 0.1874], ["N", 0.1667, 0.8333, 0.1874], ["N", 0.0, 0.0, 0.1874], ["N", 0.1667, 0.3333, 0.1874], ["N", 0.3333, 0.6667, 0.1874], ["N", 0.3333, 0.1667, 0.1874], ["N", 0.5, 0.5, 0.1874], ["N", 0.6667, 0.8333, 0.1874], ["N", 0.5, 0.0, 0.1874], ["N", 0.6667, 0.3333, 0.1874], ["N", 0.8333, 0.6667, 0.1874], ["N", 0.8333, 0.1667, 0.1874], ["Ga", 0.0, 0.5, 0.2309], ["Ga", 0.1667, 0.8333, 0.2309], ["Ga", 0.0, 0.0, 0.2309], ["Ga", 0.1667, 0.3333, 0.2309], ["Ga", 0.3333, 0.6667, 0.2309], ["Ga", 0.3333, 0.1667, 0.2309], ["Ga", 0.5, 0.5, 0.2309], ["Ga", 0.6667, 0.8333, 0.2309], ["Ga", 0.5, 0.0, 0.2309], ["Ga", 0.6667, 0.3333, 0.2309], ["Ga", 0.8333, 0.6667, 0.2309], ["Ga", 0.8333, 0.1667, 0.2309], ["N", 0.1667, 0.6667, 0.2451], ["N", 0.3333, 1.0, 0.2451], ["N", 0.1667, 0.1667, 0.2451], ["N", 0.3333, 0.5, 0.2451], ["N", 0.5, 0.8333, 0.2451], ["N", 0.5, 0.3333, 0.2451], ["N", 0.6667, 0.6667, 0.2451], ["N", 0.8333, 1.0, 0.2451], ["N", 0.6667, 0.1667, 0.2451], ["N", 0.8333, 0.5, 0.2451], ["N", 0.0, 0.8333, 0.2451], ["N", 1.0, 0.3333, 0.2451], ["H", 0.3333, 1.0, 0.2678], ["H", 0.1667, 0.1667, 0.2678], ["H", 0.3333, 0.5, 0.2678], ["H", 0.5, 0.8333, 0.2678], ["H", 0.6667, 0.6667, 0.2678], ["H", 0.6667, 0.1667, 0.2678], ["H", 0.8333, 0.5, 0.2678], ["H", 0.0, 0.8333, 0.2678], ["H", 1.0, 0.3333, 0.2678], ["O", 0.0073, 0.6094, 0.9074], ["O", 0.8329, 0.3817, 0.7801], ["La", 0.6697, 0.6305, 0.6986], ["O", 0.4851, 0.6867, 0.7773], ["O", 0.3974, 0.1187, 0.9141], ["Hf", 0.5429, 0.5442, 0.7906], ["O", 0.0685, 0.8746, 0.7207], ["O", 0.2817, 0.3981, 0.772], ["O", 0.9101, 0.8781, 0.8016], ["O", 0.4528, 0.6259, 0.9077], ["Hf", 0.199, 0.0232, 0.6872], ["O", 0.6776, 0.2412, 0.7263], ["Hf", 0.4854, 0.2282, 0.7359], ["O", 0.4688, 0.3707, 0.7144], ["O", 0.5231, 0.0066, 0.9578], ["O", 0.8525, 0.5281, 0.7183], ["O", 0.9984, 0.4964, 0.9594], ["O", 0.4794, 0.5125, 0.6641], ["Hf", 0.8086, 0.5333, 0.7652], ["O", 0.3468, 0.0291, 0.7159], ["O", 0.9942, 0.2657, 0.783], ["O", 0.6808, 0.3203, 0.9611], ["O", 0.6037, 0.6837, 0.8291], ["O", 0.2014, 0.7683, 0.8551], ["O", 0.0798, 0.3595, 0.856], ["Hf", 0.2242, 0.8932, 0.7519], ["O", 0.565, 0.5027, 0.8734], ["Hf", 0.3091, 0.364, 0.6863], ["O", 0.6868, 0.8584, 0.9566], ["O", 0.5372, 0.8005, 0.8693], ["Hf", 0.3359, 0.4597, 0.9331], ["O", 0.0707, 0.0053, 0.9054], ["Hf", 0.3102, 0.631, 0.7451], ["O", 0.3045, 0.3352, 0.896], ["O", 0.8211, 0.1964, 0.6647], ["O", 0.4968, 0.9948, 0.6648], ["O", 0.4773, 0.7523, 0.7203], ["O", 0.179, 0.8367, 0.9577], ["Hf", 0.4522, 0.2714, 0.8786], ["O", 0.8631, 0.68, 0.6681], ["O", 0.0298, 0.9984, 0.6624], ["O", 0.8766, 0.1429, 0.96], ["La", 0.0675, 0.8871, 0.8436], ["O", 0.1225, 0.2027, 0.8217], ["Hf", 0.8087, 0.3416, 0.6897], ["La", 0.4596, 0.1464, 0.8099], ["O", 0.5779, 0.3313, 0.8409], ["O", 0.588, 0.0083, 0.9021], ["O", 0.3318, 0.7962, 0.9084], ["O", 0.2574, 0.1372, 0.8584], ["Hf", 0.2588, 0.7422, 0.8103], ["O", 0.3843, 0.4461, 0.8242], ["O", 0.9424, 0.0192, 0.853], ["Hf", 0.74, 0.5271, 0.8484], ["Hf", 0.4247, 0.9046, 0.8696], ["Hf", 0.1152, 0.1964, 0.87], ["O", 0.015, 0.9728, 0.9612], ["O", 0.4505, 0.8888, 0.8233], ["La", 0.8954, 0.0566, 0.6894], ["O", 0.9898, 0.1803, 0.9072], ["O", 0.3228, 0.668, 0.662], ["O", 0.3341, 0.0996, 0.7662], ["Hf", 0.4807, 0.8226, 0.6799], ["O", 0.2688, 0.5929, 0.8415], ["O", 0.9873, 0.5086, 0.6685], ["O", 0.8219, 0.6252, 0.9582], ["O", 0.7355, 0.5649, 0.8062], ["O", 0.7272, 0.9757, 0.8227], ["O", 0.0348, 0.0655, 0.7617], ["O", 0.705, 0.6476, 0.7554], ["O", 0.1678, 0.1757, 0.7111], ["Hf", 0.9908, 0.3206, 0.9353], ["O", 0.839, 0.7356, 0.8608], ["Hf", 0.2072, 0.0166, 0.9362], ["O", 0.5604, 0.3694, 0.7714], ["O", 0.6756, 0.3538, 0.6652], ["Hf", 0.1775, 0.6718, 0.9358], ["Hf", 0.7977, 0.212, 0.7599], ["O", 0.4619, 0.09, 0.8607], ["Hf", 0.5954, 0.165, 0.9276], ["O", 0.3616, 0.8298, 0.7685], ["Hf", 0.1877, 0.4065, 0.8113], ["Hf", 0.9315, 0.0669, 0.8038], ["Hf", 0.5843, 0.9038, 0.788], ["Hf", 0.0874, 0.5435, 0.87], ["O", 0.1852, 0.7051, 0.7248], ["O", 0.1445, 0.3141, 0.6617], ["O", 0.813, 0.8586, 0.7177], ["Hf", 0.7433, 0.8533, 0.8562], ["O", 0.9152, 0.5135, 0.8513], ["O", 0.3274, 0.1952, 0.6637], ["O", 0.6339, 0.36, 0.9059], ["O", 0.7737, 0.0076, 0.7674], ["O", 0.337, 0.6561, 0.9577], ["O", 0.1646, 0.3502, 0.9604], ["Hf", 0.5472, 0.8261, 0.9232], ["Hf", 0.8964, 0.9976, 0.9312], ["O", 0.1626, 0.8395, 0.6658], ["O", 0.4796, 0.4823, 0.9597], ["Hf", 0.1192, 0.2669, 0.7457], ["O", 0.1809, 0.5668, 0.7854], ["O", 0.6606, 0.8367, 0.6655], ["Hf", 0.9072, 0.8532, 0.7548], ["O", 0.9356, 0.2494, 0.7248], ["O", 0.6011, 0.0928, 0.7791], ["O", 0.9828, 0.721, 0.7651], ["O", 0.2441, 0.4543, 0.7189], ["O", 0.2974, 0.1706, 0.9627], ["Hf", 0.8112, 0.4821, 0.9316], ["O", 0.1918, 0.8756, 0.8006], ["Hf", 0.0277, 0.6786, 0.6938], ["O", 0.818, 0.2998, 0.918], ["O", 0.745, 0.8763, 0.9022], ["O", 0.1556, 0.4905, 0.9114], ["Hf", 0.4505, 0.5843, 0.8604]]}, "structure_after_r2scan": {"lattice_angstrom": [[9.567, 5.524, 0.0], [-9.567, 5.524, 0.0], [0.0, 0.0, 44.99]], "sites_fractional": [["Ga", 0.9989, 0.5033, 0.6255], ["Ga", 0.1666, 0.8362, 0.6238], ["Ga", 0.0057, 0.0029, 0.6219], ["Ga", 0.1614, 0.3332, 0.6218], ["Ga", 0.3291, 0.6651, 0.6218], ["Ga", 0.3334, 0.1748, 0.6226], ["Ga", 0.497, 0.5048, 0.6234], ["Ga", 0.6667, 0.8364, 0.6235], ["Ga", 0.4989, 0.0055, 0.624], ["Ga", 0.6648, 0.3386, 0.624], ["Ga", 0.8385, 0.6712, 0.6261], ["Ga", 0.8295, 0.175, 0.6233], ["N", 0.1626, 0.6683, 0.6097], ["N", 0.3315, 0.0045, 0.6099], ["N", 0.1667, 0.1697, 0.6075], ["N", 0.3303, 0.5003, 0.6081], ["N", 0.4998, 0.8363, 0.6092], ["N", 0.5007, 0.3396, 0.6093], ["N", 0.6699, 0.6701, 0.6108], ["N", 0.8352, 0.0064, 0.611], ["N", 0.6631, 0.1712, 0.6091], ["N", 0.8342, 0.5041, 0.6102], ["N", 0.0001, 0.8338, 0.6089], ["N", 0.9966, 0.3388, 0.6092], ["Ga", 0.1653, 0.6664, 0.5662], ["Ga", 0.333, 0.0004, 0.5663], ["Ga", 0.167, 0.1671, 0.5651], ["Ga", 0.3332, 0.4999, 0.5654], ["Ga", 0.5002, 0.834, 0.566], ["Ga", 0.5004, 0.3342, 0.566], ["Ga", 0.6678, 0.667, 0.5667], ["Ga", 0.8337, 0.0011, 0.5665], ["Ga", 0.6659, 0.1673, 0.566], ["Ga", 0.8339, 0.5009, 0.5668], ["Ga", 0.9996, 0.8325, 0.566], ["Ga", 0.9995, 0.3347, 0.566], ["N", 0.0, 0.5, 0.5517], ["N", 0.1667, 0.8333, 0.5517], ["N", 0.0, 0.0, 0.5517], ["N", 0.1667, 0.3333, 0.5517], ["N", 0.3333, 0.6667, 0.5517], ["N", 0.3333, 0.1667, 0.5517], ["N", 0.5, 0.5, 0.5517], ["N", 0.6667, 0.8333, 0.5517], ["N", 0.5, 0.0, 0.5517], ["N", 0.6667, 0.3333, 0.5517], ["N", 0.8333, 0.6667, 0.5517], ["N", 0.8333, 0.1667, 0.5517], ["Ga", 0.0, 0.5, 0.5082], ["Ga", 0.1667, 0.8333, 0.5082], ["Ga", 0.0, 0.0, 0.5082], ["Ga", 0.1667, 0.3333, 0.5082], ["Ga", 0.3333, 0.6667, 0.5082], ["Ga", 0.3333, 0.1667, 0.5082], ["Ga", 0.5, 0.5, 0.5082], ["Ga", 0.6667, 0.8333, 0.5082], ["Ga", 0.5, 0.0, 0.5082], ["Ga", 0.6667, 0.3333, 0.5082], ["Ga", 0.8333, 0.6667, 0.5082], ["Ga", 0.8333, 0.1667, 0.5082], ["N", 0.1667, 0.6667, 0.494], ["N", 0.3333, 1.0, 0.494], ["N", 0.1667, 0.1667, 0.494], ["N", 0.3333, 0.5, 0.494], ["N", 0.5, 0.8333, 0.494], ["N", 0.5, 0.3333, 0.494], ["N", 0.6667, 0.6667, 0.494], ["N", 0.8333, 1.0, 0.494], ["N", 0.6667, 0.1667, 0.494], ["N", 0.8333, 0.5, 0.494], ["N", 0.0, 0.8333, 0.494], ["N", 1.0, 0.3333, 0.494], ["Ga", 0.1667, 0.6667, 0.4505], ["Ga", 0.3333, 1.0, 0.4505], ["Ga", 0.1667, 0.1667, 0.4505], ["Ga", 0.3333, 0.5, 0.4505], ["Ga", 0.5, 0.8333, 0.4505], ["Ga", 0.5, 0.3333, 0.4505], ["Ga", 0.6667, 0.6667, 0.4505], ["Ga", 0.8333, 1.0, 0.4505], ["Ga", 0.6667, 0.1667, 0.4505], ["Ga", 0.8333, 0.5, 0.4505], ["Ga", 0.0, 0.8333, 0.4505], ["Ga", 1.0, 0.3333, 0.4505], ["N", 0.0, 0.5, 0.4362], ["N", 0.1667, 0.8333, 0.4362], ["N", 0.0, 0.0, 0.4362], ["N", 0.1667, 0.3333, 0.4362], ["N", 0.3333, 0.6667, 0.4362], ["N", 0.3333, 0.1667, 0.4362], ["N", 0.5, 0.5, 0.4362], ["N", 0.6667, 0.8333, 0.4362], ["N", 0.5, 0.0, 0.4362], ["N", 0.6667, 0.3333, 0.4362], ["N", 0.8333, 0.6667, 0.4362], ["N", 0.8333, 0.1667, 0.4362], ["Ga", 0.0, 0.5, 0.3927], ["Ga", 0.1667, 0.8333, 0.3927], ["Ga", 0.0, 0.0, 0.3927], ["Ga", 0.1667, 0.3333, 0.3927], ["Ga", 0.3333, 0.6667, 0.3927], ["Ga", 0.3333, 0.1667, 0.3927], ["Ga", 0.5, 0.5, 0.3927], ["Ga", 0.6667, 0.8333, 0.3927], ["Ga", 0.5, 0.0, 0.3927], ["Ga", 0.6667, 0.3333, 0.3927], ["Ga", 0.8333, 0.6667, 0.3927], ["Ga", 0.8333, 0.1667, 0.3927], ["N", 0.1667, 0.6667, 0.3785], ["N", 0.3333, 1.0, 0.3785], ["N", 0.1667, 0.1667, 0.3785], ["N", 0.3333, 0.5, 0.3785], ["N", 0.5, 0.8333, 0.3785], ["N", 0.5, 0.3333, 0.3785], ["N", 0.6667, 0.6667, 0.3785], ["N", 0.8333, 1.0, 0.3785], ["N", 0.6667, 0.1667, 0.3785], ["N", 0.8333, 0.5, 0.3785], ["N", 0.0, 0.8333, 0.3785], ["N", 1.0, 0.3333, 0.3785], ["H", 0.3333, 1.0, 0.3558], ["H", 0.1667, 0.1667, 0.3558], ["H", 0.3333, 0.5, 0.3558], ["H", 0.5, 0.8333, 0.3558], ["H", 0.6667, 0.6667, 0.3558], ["H", 0.6667, 0.1667, 0.3558], ["H", 0.8333, 0.5, 0.3558], ["H", 0.0, 0.8333, 0.3558], ["H", 1.0, 0.3333, 0.3558], ["Ga", 0.9972, 0.4959, 0.0016], ["Ga", 0.1683, 0.8327, 0.0008], ["Ga", 0.0028, 0.9951, 0.0018], ["Ga", 0.1675, 0.3308, 0.0013], ["Ga", 0.3366, 0.6616, 0.9999], ["Ga", 0.3326, 0.1685, 0.0017], ["Ga", 0.5016, 0.496, 0.9994], ["Ga", 0.6692, 0.8319, 0.9979], ["Ga", 0.5035, 0.9977, 0.9981], ["Ga", 0.6678, 0.3285, 0.0012], ["Ga", 0.8322, 0.6607, 0.998], ["Ga", 0.8361, 0.1576, 0.0004], ["N", 0.1686, 0.6643, 0.0133], ["N", 0.3367, 0.9995, 0.0135], ["N", 0.164, 0.1647, 0.0159], ["N", 0.3349, 0.497, 0.0148], ["N", 0.5016, 0.8305, 0.0131], ["N", 0.5024, 0.3313, 0.0147], ["N", 0.6679, 0.6653, 0.0129], ["N", 0.8343, 0.9928, 0.0148], ["N", 0.6702, 0.161, 0.014], ["N", 0.8328, 0.4969, 0.0149], ["N", 0.9996, 0.8256, 0.0144], ["N", 0.9987, 0.3297, 0.0144], ["Ga", 0.1673, 0.6665, 0.0575], ["Ga", 0.3345, 0.0001, 0.0573], ["Ga", 0.1661, 0.1666, 0.0585], ["Ga", 0.3339, 0.4998, 0.0578], ["Ga", 0.5008, 0.8334, 0.0569], ["Ga", 0.5005, 0.3337, 0.0578], ["Ga", 0.6671, 0.667, 0.0567], ["Ga", 0.833, 0.9987, 0.0578], ["Ga", 0.667, 0.1656, 0.0574], ["Ga", 0.8331, 0.5002, 0.0579], ["Ga", 0.9993, 0.8315, 0.0577], ["Ga", 0.9996, 0.3325, 0.0578], ["N", 0.0, 0.5, 0.072], ["N", 0.1667, 0.8333, 0.072], ["N", 0.0, 0.0, 0.072], ["N", 0.1667, 0.3333, 0.072], ["N", 0.3333, 0.6667, 0.072], ["N", 0.3333, 0.1667, 0.072], ["N", 0.5, 0.5, 0.072], ["N", 0.6667, 0.8333, 0.072], ["N", 0.5, 0.0, 0.072], ["N", 0.6667, 0.3333, 0.072], ["N", 0.8333, 0.6667, 0.072], ["N", 0.8333, 0.1667, 0.072], ["Ga", 0.0, 0.5, 0.1155], ["Ga", 0.1667, 0.8333, 0.1155], ["Ga", 0.0, 0.0, 0.1155], ["Ga", 0.1667, 0.3333, 0.1155], ["Ga", 0.3333, 0.6667, 0.1155], ["Ga", 0.3333, 0.1667, 0.1155], ["Ga", 0.5, 0.5, 0.1155], ["Ga", 0.6667, 0.8333, 0.1155], ["Ga", 0.5, 0.0, 0.1155], ["Ga", 0.6667, 0.3333, 0.1155], ["Ga", 0.8333, 0.6667, 0.1155], ["Ga", 0.8333, 0.1667, 0.1155], ["N", 0.1667, 0.6667, 0.1297], ["N", 0.3333, 1.0, 0.1297], ["N", 0.1667, 0.1667, 0.1297], ["N", 0.3333, 0.5, 0.1297], ["N", 0.5, 0.8333, 0.1297], ["N", 0.5, 0.3333, 0.1297], ["N", 0.6667, 0.6667, 0.1297], ["N", 0.8333, 1.0, 0.1297], ["N", 0.6667, 0.1667, 0.1297], ["N", 0.8333, 0.5, 0.1297], ["N", 0.0, 0.8333, 0.1297], ["N", 1.0, 0.3333, 0.1297], ["Ga", 0.1667, 0.6667, 0.1732], ["Ga", 0.3333, 1.0, 0.1732], ["Ga", 0.1667, 0.1667, 0.1732], ["Ga", 0.3333, 0.5, 0.1732], ["Ga", 0.5, 0.8333, 0.1732], ["Ga", 0.5, 0.3333, 0.1732], ["Ga", 0.6667, 0.6667, 0.1732], ["Ga", 0.8333, 1.0, 0.1732], ["Ga", 0.6667, 0.1667, 0.1732], ["Ga", 0.8333, 0.5, 0.1732], ["Ga", 0.0, 0.8333, 0.1732], ["Ga", 1.0, 0.3333, 0.1732], ["N", 0.0, 0.5, 0.1874], ["N", 0.1667, 0.8333, 0.1874], ["N", 0.0, 0.0, 0.1874], ["N", 0.1667, 0.3333, 0.1874], ["N", 0.3333, 0.6667, 0.1874], ["N", 0.3333, 0.1667, 0.1874], ["N", 0.5, 0.5, 0.1874], ["N", 0.6667, 0.8333, 0.1874], ["N", 0.5, 0.0, 0.1874], ["N", 0.6667, 0.3333, 0.1874], ["N", 0.8333, 0.6667, 0.1874], ["N", 0.8333, 0.1667, 0.1874], ["Ga", 0.0, 0.5, 0.2309], ["Ga", 0.1667, 0.8333, 0.2309], ["Ga", 0.0, 0.0, 0.2309], ["Ga", 0.1667, 0.3333, 0.2309], ["Ga", 0.3333, 0.6667, 0.2309], ["Ga", 0.3333, 0.1667, 0.2309], ["Ga", 0.5, 0.5, 0.2309], ["Ga", 0.6667, 0.8333, 0.2309], ["Ga", 0.5, 0.0, 0.2309], ["Ga", 0.6667, 0.3333, 0.2309], ["Ga", 0.8333, 0.6667, 0.2309], ["Ga", 0.8333, 0.1667, 0.2309], ["N", 0.1667, 0.6667, 0.2451], ["N", 0.3333, 1.0, 0.2451], ["N", 0.1667, 0.1667, 0.2451], ["N", 0.3333, 0.5, 0.2451], ["N", 0.5, 0.8333, 0.2451], ["N", 0.5, 0.3333, 0.2451], ["N", 0.6667, 0.6667, 0.2451], ["N", 0.8333, 1.0, 0.2451], ["N", 0.6667, 0.1667, 0.2451], ["N", 0.8333, 0.5, 0.2451], ["N", 0.0, 0.8333, 0.2451], ["N", 1.0, 0.3333, 0.2451], ["H", 0.3333, 1.0, 0.2678], ["H", 0.1667, 0.1667, 0.2678], ["H", 0.3333, 0.5, 0.2678], ["H", 0.5, 0.8333, 0.2678], ["H", 0.6667, 0.6667, 0.2678], ["H", 0.6667, 0.1667, 0.2678], ["H", 0.8333, 0.5, 0.2678], ["H", 0.0, 0.8333, 0.2678], ["H", 1.0, 0.3333, 0.2678], ["O", 0.0051, 0.6096, 0.9077], ["O", 0.8316, 0.3817, 0.7792], ["La", 0.6684, 0.6236, 0.6989], ["O", 0.4804, 0.6851, 0.7777], ["O", 0.3947, 0.1193, 0.9142], ["Hf", 0.5363, 0.541, 0.7913], ["O", 0.064, 0.8727, 0.7204], ["O", 0.2788, 0.3944, 0.7725], ["O", 0.9039, 0.8768, 0.802], ["O", 0.4509, 0.629, 0.9082], ["Hf", 0.1968, 0.0223, 0.6877], ["O", 0.6759, 0.2386, 0.7256], ["Hf", 0.4835, 0.2235, 0.7366], ["O", 0.4654, 0.3631, 0.7143], ["O", 0.5236, 0.0038, 0.9572], ["O", 0.8464, 0.528, 0.718], ["O", 0.9953, 0.495, 0.9594], ["O", 0.4774, 0.5087, 0.6642], ["Hf", 0.8031, 0.5323, 0.7656], ["O", 0.3431, 0.0257, 0.7163], ["O", 0.9904, 0.2646, 0.7828], ["O", 0.6758, 0.3198, 0.9607], ["O", 0.598, 0.6795, 0.8296], ["O", 0.1983, 0.7679, 0.8555], ["O", 0.0746, 0.3594, 0.8559], ["Hf", 0.2172, 0.8908, 0.7525], ["O", 0.5615, 0.5035, 0.8742], ["Hf", 0.3072, 0.362, 0.6868], ["O", 0.6858, 0.8575, 0.9567], ["O", 0.5319, 0.7996, 0.8689], ["Hf", 0.3344, 0.4619, 0.9332], ["O", 0.0673, 0.0016, 0.9054], ["Hf", 0.3058, 0.6313, 0.7451], ["O", 0.3021, 0.341, 0.895], ["O", 0.8208, 0.1966, 0.6644], ["O", 0.4947, 0.9954, 0.6644], ["O", 0.4732, 0.7581, 0.7211], ["O", 0.1786, 0.8369, 0.9579], ["Hf", 0.4472, 0.2718, 0.8786], ["O", 0.8603, 0.6796, 0.6676], ["O", 0.0281, 0.9983, 0.6624], ["O", 0.8755, 0.1424, 0.9599], ["La", 0.0631, 0.8859, 0.8444], ["O", 0.1177, 0.2023, 0.8217], ["Hf", 0.8081, 0.3415, 0.6897], ["La", 0.4543, 0.1432, 0.8102], ["O", 0.5685, 0.3329, 0.8404], ["O", 0.5866, 0.0098, 0.9016], ["O", 0.3288, 0.7974, 0.9086], ["O", 0.2519, 0.1358, 0.8585], ["Hf", 0.255, 0.7419, 0.8106], ["O", 0.378, 0.4445, 0.8249], ["O", 0.9373, 0.0194, 0.853], ["Hf", 0.7342, 0.5259, 0.8489], ["Hf", 0.4224, 0.905, 0.8698], ["Hf", 0.1111, 0.1969, 0.8696], ["O", 0.0143, 0.9734, 0.9612], ["O", 0.4466, 0.8914, 0.8231], ["La", 0.8932, 0.0554, 0.6899], ["O", 0.9881, 0.1794, 0.9072], ["O", 0.3273, 0.6692, 0.6621], ["O", 0.3281, 0.0975, 0.7663], ["Hf", 0.4806, 0.8254, 0.6805], ["O", 0.2638, 0.5922, 0.8414], ["O", 0.9865, 0.5098, 0.6685], ["O", 0.8223, 0.6266, 0.9581], ["O", 0.7313, 0.5624, 0.8064], ["O", 0.7215, 0.9733, 0.8222], ["O", 0.0292, 0.0632, 0.7617], ["O", 0.6984, 0.6444, 0.7555], ["O", 0.1638, 0.1737, 0.7111], ["Hf", 0.989, 0.3195, 0.9352], ["O", 0.8335, 0.7348, 0.8605], ["Hf", 0.2044, 0.0154, 0.9363], ["O", 0.5574, 0.3668, 0.7714], ["O", 0.6764, 0.3542, 0.6648], ["Hf", 0.1753, 0.6714, 0.9359], ["Hf", 0.795, 0.2112, 0.7596], ["O", 0.4586, 0.0906, 0.861], ["Hf", 0.5937, 0.1654, 0.927], ["O", 0.3557, 0.8284, 0.7687], ["Hf", 0.1832, 0.406, 0.8115], ["Hf", 0.9263, 0.0656, 0.804], ["Hf", 0.5787, 0.9034, 0.7876], ["Hf", 0.083, 0.5432, 0.8701], ["O", 0.1784, 0.7017, 0.725], ["O", 0.1453, 0.3148, 0.6616], ["O", 0.8089, 0.8546, 0.7172], ["Hf", 0.7379, 0.8523, 0.8561], ["O", 0.912, 0.5153, 0.8513], ["O", 0.3245, 0.1925, 0.6636], ["O", 0.6346, 0.3592, 0.9045], ["O", 0.7687, 0.0049, 0.767], ["O", 0.333, 0.6538, 0.9579], ["O", 0.1632, 0.3513, 0.9604], ["Hf", 0.546, 0.8295, 0.9236], ["Hf", 0.8945, 0.9958, 0.9309], ["O", 0.1603, 0.8387, 0.6659], ["O", 0.4784, 0.4828, 0.9594], ["Hf", 0.1167, 0.2654, 0.7461], ["O", 0.1788, 0.5668, 0.7853], ["O", 0.6581, 0.8381, 0.6653], ["Hf", 0.8993, 0.8515, 0.7551], ["O", 0.9333, 0.2483, 0.7245], ["O", 0.5958, 0.0924, 0.7779], ["O", 0.9766, 0.7207, 0.7649], ["O", 0.2442, 0.4536, 0.7193], ["O", 0.2965, 0.1702, 0.9626], ["Hf", 0.8088, 0.4822, 0.9314], ["O", 0.186, 0.8734, 0.8009], ["Hf", 0.0236, 0.6788, 0.6941], ["O", 0.8158, 0.2991, 0.9183], ["O", 0.7413, 0.8784, 0.902], ["O", 0.1528, 0.4906, 0.9113], ["Hf", 0.4443, 0.5821, 0.8611]]}, "definitions": "The barrier for holes is the channel's valence edge less the insulator's, and that for electrons is the insulator's conduction edge less the channel's. By our own rule, the glass's valence edge passes over one filled level for every 20 anions, which in oxides usually puts it 0.2 to 0.7 eV under the highest, and with nitrogen can put it further. Its conduction edge passes over up to as many empty levels that are spread over fewer than ten atoms.", "run_times": ["r²SCAN and HSE06 on the channel's crystal (4 atoms): 11 s on 16 vCPUs (Intel Xeon).", "melt, quench and vibrations of the glass with PET-MAD, 6 runs (106 atoms): 1,339 to 1,938 s each on 4 vCPUs (AMD EPYC).", "r²SCAN relaxation of the glass in the DFT code, 6 runs (106 atoms): 173 to 441 s each on 16 vCPUs (AMD EPYC, Intel Xeon).", "levels of the glass in the DFT code, once with HSE06 and twice with dielectric-dependent PBE0, 6 runs (106 atoms): 516 to 2,639 s each on 16 vCPUs (AMD EPYC, Intel Xeon).", "melt and quench of the insulator on the channel with PET-MAD, 10 runs (283 atoms): 720 to 1,614 s each on 16 vCPUs (AMD EPYC, Intel Xeon).", "r²SCAN relaxation of the stack in the DFT code, 10 runs (373 atoms): 406 to 977 s each on 16 vCPUs (AMD EPYC, Intel Xeon)."]}